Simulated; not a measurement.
{"formula": "TaAu", "space_group": "P4/nmm", "property": "optical response and colour of a metal", "method": {"name": "r²SCAN", "program": "dft", "known_error": "In our tests on 21 metals, its reflectance near 633 nm missed the measured one by 4 percentage points in the median, but by 19 to 28 in copper, TiN and AuAl₂, and in an earlier test by 38 in VN."}, "notes": ["The spectrum is that of independent particles, without local fields or spin–orbit coupling. The free electrons' damping isn't calculated, but taken as 0.1 eV. The transitions between bands are smeared by 0.1 eV, and their lifetimes, which would smooth peaks and dips, are left out.", "A reflectance is a flat surface's at normal incidence, and the colour is that of its mirror reflection in daylight. They and ε are means over polarisations. The film is free-standing and has that mean ε, and the sunlight is AM1.5G. The sphere is far smaller than the wavelength, and a value for a range is a mean over photon energy. The dip is the lowest clear local minimum from 390 to 750 nm, and its place is only rough.", "r²SCAN puts the filled d bands of Au too high, so any transitions from them begin too low, in a true metal by some tenths of an eV.", "The lowest plasmon is taken as the first energy at which ε₁ rises through zero with an ε₂ under 2, or under 5 if that zero is sharp. The strongest peak of energy loss can lie far higher. Over 8 eV ε₁ often grazes zero, so the plasmon can be many eV wide, and another zero could have counted. Its energy hasn't been tested against measurement."], "structure": {"origin_choice": 2, "cell": {"a": 2.871, "c": 8.545}, "sites": [["Ta", "2c", 0.25, 0.25, 0.1299], ["Au", "2c", 0.25, 0.25, 0.63]], "relaxed_in": "r²SCAN", "starting_structure": "a calculated one from the Alexandria database"}, "values": {"unscreened_plasma_energy_of_free_electrons_eV": 6.49, "least_unscreened_plasma_energy_over_polarisations_eV": 5.14, "polarisation_of_plasmon_and_onset": "across c", "lowest_plasmon_eV": 13.79, "interband_onset_eV": null, "reflectance_percent": {"450 nm": 58, "550 nm": 59, "633 nm": 55, "650 nm": 55}, "permittivity_at_633_nm": {"ε1": 3.1, "ε2": 25}, "dip_in_reflectance": {"wavelength_nm": 400, "reflectance_percent": 48}, "interband_ε2": {"0.5 eV": 32, "0.75 eV": 23, "1 eV": 21, "1.25 eV": 19, "1.5 eV": 19, "2 eV": 25, "3 eV": 12, "5 eV": 12}, "colour_CIELAB": {"L*": 81, "a*": -5, "b*": 0, "C*": 5}, "sunlight_absorbed_by_an_opaque_piece_percent": 37, "daylight_through_a_10_nm_film_percent": 17, "width_of_hyperbolic_range_eV": 0.0, "absorption_of_a_small_sphere_in_water_um2_per_um3": {"400 to 700 nm": 14, "700 to 1350 nm": 5.9}, "mean_interband_ε2_from_800_to_2500_nm": 22}, "ground_state": {"method": "r²SCAN", "program": "dft", "energy_above_hull_meV_per_atom": 36, "magnetic_order": "none"}, "notes_on_the_results": {"notes": ["The free electrons' plasma energy is 6.49 eV (7.1 across c and 5.1 along c). The plasmon is given for light polarised across c, where the crystal conducts best. That polarisation's ε₁ first rises through zero at 1.61 eV, but with an ε₂ of 15 that is too damped to count as a plasmon. The lowest zero that is sharp, or has little loss, is the plasmon at 13.79 eV.", "Up to 8 eV, the mean ε₂ of the transitions between bands has local peaks of 27 at 2.2 eV, 12 at 5.2 eV and 7.0 at 6.6 eV. For light polarised across c, the ε₂ of the transitions between bands is already over 1 at 0.3 eV, the lowest energy that is looked at, so no onset is given. A clear window, in which it stays under 1 just above the plasmon, is looked for only where the plasmon lies under 5 eV.", "At 633 nm, depending on the polarisation, it reflects 53% across c and 59% along c, a contrast of 5 points by the unrounded values.", "Between 0.5 and 5 eV, a small sphere of it in water absorbs with its most prominent peak at 1.55 eV, where its cross-section for each volume is 9.3 μm² per μm³ and ε is −2.3 + 15i for the polarisation that absorbs most. By 5 eV that cross-section has risen further, to 40. The sphere's plasmon needs ε₁ near −3.5 and a small ε₂.", "From 3.82 eV to 4.62 eV, ε₁ is negative for one polarisation and positive for another, and that is the widest of several such stretches. But to count as hyperbolic it has to be larger in size than ε₂ in both, and no such range is 0.05 eV wide. Within that stretch it comes nearest at 4.12 eV, where ε is −4.0 + 11i across c and 2.8 + 4.8i along c."]}, "run_times": {"this_property": ["r²SCAN single point with independent-particle optics (4 atoms, 864 k-points, 432-point k-mesh for the optics, 66 bands, k·p interpolation between the k-points): 32 s on 4 vCPUs (Intel Xeon)."]}}